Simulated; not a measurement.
{"formula": "Nd2AlO3N", "space_group": "I4mm", "property": "electric field gradients and quadrupole couplings", "method": {"name": "r²SCAN", "program": "our DFT code", "known_error": "In our tests on 74 crystals, 83 quadrupole couplings of various elements lay typically 10% from the measured ones, and within 25% four times in five, though small ones can be far off."}, "notes": ["The gradients are for atoms at rest. Vzz is the tensor's principal value of largest size. A coupling is the size of eQVzz/h, for the isotope's tabulated quadrupole moment Q (Stone, IAEA, INDC(NDS)-0833, 2021). A site's number counts its element's sites in the structure's order.", "Any hyperfine field from the 4f moments of Nd is left out.", "The remaining notes are on the crystal's structure and ground state.", "Nd is calculated as trivalent, with its 4f electrons held in the core, so their moment and levels are left out. Its PAW file is pslibrary's, regenerated with an added f projector that was set by agreement with VASP.", "The gap in r²SCAN is typically 20 to 30% too narrow, by our tests."], "values": {"sites": {"Nd1": {"Vzz_1e21_V_per_m2": null}, "Nd2": {"Vzz_1e21_V_per_m2": null}, "Al": {"Vzz_1e21_V_per_m2": 1.03, "asymmetry": 0.0, "Vzz_axis": "along c (towards a neighbouring N)", "isotope": "27Al", "quadrupole_coupling_size_MHz": 3.67, "highest_NQR_line_MHz": 1.1}, "O1": {"Vzz_1e21_V_per_m2": -0.8, "asymmetry": 0.0, "isotope": "17O", "quadrupole_coupling_size_MHz": 0.497, "highest_NQR_line_MHz": 0.149}, "O2": {"Vzz_1e21_V_per_m2": 2.05, "asymmetry": 0.77, "isotope": "17O", "quadrupole_coupling_size_MHz": 1.27, "highest_NQR_line_MHz": 0.348}, "N": {"Vzz_1e21_V_per_m2": -1.37, "asymmetry": 0.0, "isotope": "14N", "quadrupole_coupling_size_MHz": 0.678, "highest_NQR_line_MHz": 0.509}}}, "structure": {"cell": {"a": 3.711, "c": 12.541}, "sites": [["Nd", "2a", 0, 0, 0], ["Nd", "2a", 0, 0, 0.2881], ["Al", "2a", 0, 0, 0.6504], ["O", "2a", 0, 0, 0.4788], ["O", "4b", 0, 0.5, 0.1382], ["N", "2a", 0, 0, 0.811]], "relaxed_in": "r²SCAN", "starting_structure": "a measured one from the Crystallography Open Database"}, "ground_state": {"method": "r²SCAN", "program": "our DFT code", "energy_above_hull_meV_per_atom": 22, "magnetic_order_without_4f_moments": "none"}, "notes_on_the_results": {"notes": ["In 10²¹ V/m², Vzz comes out as −18.6 (asymmetry 0.00) at Nd1 and +2.41 (asymmetry 0.00) at Nd2. That isn't given as a value, since the 4f electrons are frozen as a round shell, which leaves out their own gradient.", "By Löwdin's projections, Al's p orbital along the axis of Vzz holds 0.50 electrons, and the two across it 0.47 each on average. These counts move charge from anions to cations, so they compare only between sites with like neighbours, and to about 0.03 electron. In our tests an imbalance of under 0.2 electron followed the gradient poorly."]}, "run_times": {"this_property": ["Our DFT code, r²SCAN single point with electric field gradients (7 atoms, 400 k-points): 9 s on 4 vCPUs (AMD EPYC).", "Our DFT code, r²SCAN single point (7 atoms, 400 k-points): 10 s on 4 vCPUs (AMD EPYC).", "Together these used 76 vCPU-seconds."]}}